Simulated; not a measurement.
{"formula": "Mg5Si2O8F2", "space_group": "P2_1/c", "property": "shifts of the vibrations at Γ with pressure", "method": {"name": "harmonic modes at Γ, from force constants by perturbation theory in r²SCAN, in cells with 2% less and more volume, with the shape and atoms relaxed", "program": "The DFT code, with our own scripts for the modes and their slopes", "known_error": "In our tests on 14 insulators without moments, half of 62 measured slopes, all under 10 cm⁻¹ per GPa, were met within 0.4, and nine in ten within 1.1."}, "notes": ["A Grüneisen parameter is −d ln ν/d ln V, and a slope is that times the frequency over the bulk modulus, both at zero pressure and 0 K.", "In our tests, two codes' Grüneisen parameters differed by up to 0.15 for lines above 170 cm⁻¹, and mostly by up to 0.4 for those from 90 to 150, and none under 90 was compared. For a line near 90 cm⁻¹ that pressure softens fast, they were −5.9 and −4.4.", "Polar modes are taken at their transverse frequencies.", "The cell's angles change too, so the axes' changes needn't add up to the volume's.", "The remaining notes are on the crystal's structure and ground state.", "The gap in r²SCAN is typically 20 to 30% too narrow, by our tests."], "structure": {"cell": {"a": 7.784, "b": 4.726, "c": 10.232, "beta": 109.22}, "sites": [["Mg", "2a", 0, 0, 0], ["Mg", "4e", 0.1983, 0.0077, 0.3282], ["Mg", "4e", 0.4202, 0.0077, 0.1128], ["Si", "4e", 0.2041, 0.5768, 0.1443], ["O", "4e", 0.026, 0.725, 0.1678], ["O", "4e", 0.2066, 0.2353, 0.1453], ["O", "4e", 0.2079, 0.7218, 0.9991], ["O", "4e", 0.3762, 0.731, 0.2604], ["F", "4e", 0.3944, 0.2235, 0.9399]], "relaxed_in": "r²SCAN", "starting_structure": "a measured one from the Crystallography Open Database"}, "values": {"highest_mode_slope_cm-1_per_GPa": 5.4, "highest_mode_gruneisen_parameter": 0.68, "least_gruneisen_parameter_of_modes_from_50_cm-1": 0.01, "modes": [{"frequency_cm-1": 153, "symmetry": "Au", "allowed_in": "infrared", "gruneisen_parameter": 0.9, "slope_cm-1_per_GPa": 1.1, "kinetic_energy_and_motion": "Mg 39%, F 27%, O 24%"}, {"frequency_cm-1": 156, "symmetry": "Ag", "allowed_in": "Raman", "gruneisen_parameter": 0.8, "slope_cm-1_per_GPa": 1.1, "kinetic_energy_and_motion": "Mg 39%, O 37%, Si 17%"}, {"frequency_cm-1": 156, "symmetry": "Bg", "allowed_in": "Raman", "gruneisen_parameter": 0.8, "slope_cm-1_per_GPa": 0.9, "kinetic_energy_and_motion": "O 40%, Mg 35%, Si 20%"}, {"frequency_cm-1": 161, "symmetry": "Bu", "allowed_in": "infrared", "gruneisen_parameter": 1.6, "slope_cm-1_per_GPa": 2.0, "kinetic_energy_and_motion": "Mg 34%, O 31%, F 21%"}, {"frequency_cm-1": 175, "symmetry": "Au", "allowed_in": "infrared", "gruneisen_parameter": 0.79, "slope_cm-1_per_GPa": 1.1, "kinetic_energy_and_motion": "Mg 33%, O 32%, Si 19%"}, {"frequency_cm-1": 181, "symmetry": "Ag", "allowed_in": "Raman", "gruneisen_parameter": 1.12, "slope_cm-1_per_GPa": 1.6, "kinetic_energy_and_motion": "O 35%, Mg 28%, Si 22%"}, {"frequency_cm-1": 185, "symmetry": "Bg", "allowed_in": "Raman", "gruneisen_parameter": 0.62, "slope_cm-1_per_GPa": 0.9, "kinetic_energy_and_motion": "F 45%, O 23%, Mg 22%"}, {"frequency_cm-1": 194, "symmetry": "Au", "allowed_in": "infrared", "gruneisen_parameter": 0.01, "slope_cm-1_per_GPa": 0.0, "kinetic_energy_and_motion": "F 48%, Mg 30%, O 20%"}, {"frequency_cm-1": 199, "symmetry": "Bu", "allowed_in": "infrared", "gruneisen_parameter": 0.68, "slope_cm-1_per_GPa": 1.1, "kinetic_energy_and_motion": "F 50%, Mg 28%, O 17%"}, {"frequency_cm-1": 201, "symmetry": "Ag", "allowed_in": "Raman", "gruneisen_parameter": 0.72, "slope_cm-1_per_GPa": 1.2, "kinetic_energy_and_motion": "F 58%, O 19%"}, {"frequency_cm-1": 214, "symmetry": "Bg", "allowed_in": "Raman", "gruneisen_parameter": 1.24, "slope_cm-1_per_GPa": 2.1, "kinetic_energy_and_motion": "O 48%, Mg 25%"}, {"frequency_cm-1": 218, "symmetry": "Bu", "allowed_in": "infrared", "gruneisen_parameter": 0.71, "slope_cm-1_per_GPa": 1.2, "kinetic_energy_and_motion": "Mg 53%, O 23%, F 18%"}, {"frequency_cm-1": 222, "symmetry": "Bg", "allowed_in": "Raman", "gruneisen_parameter": 1.01, "slope_cm-1_per_GPa": 1.8, "kinetic_energy_and_motion": "O 51%, Mg 28%"}, {"frequency_cm-1": 224, "symmetry": "Bg", "allowed_in": "Raman", "gruneisen_parameter": 1.27, "slope_cm-1_per_GPa": 2.3, "kinetic_energy_and_motion": "Mg 32%, F 29%, O 27%"}, {"frequency_cm-1": 226, "symmetry": "Au", "allowed_in": "infrared", "gruneisen_parameter": 1.11, "slope_cm-1_per_GPa": 2.0, "kinetic_energy_and_motion": "Mg 38%, F 28%, O 23%"}, {"frequency_cm-1": 234, "symmetry": "Bu", "allowed_in": "infrared", "gruneisen_parameter": 1.15, "slope_cm-1_per_GPa": 2.2, "kinetic_energy_and_motion": "Mg 47%, F 34%"}, {"frequency_cm-1": 235, "symmetry": "Ag", "allowed_in": "Raman", "gruneisen_parameter": 1.64, "slope_cm-1_per_GPa": 3.1, "kinetic_energy_and_motion": "Mg 56%, O 22%, F 18%"}, {"frequency_cm-1": 247, "symmetry": "Au", "allowed_in": "infrared", "gruneisen_parameter": 1.61, "slope_cm-1_per_GPa": 3.2, "kinetic_energy_and_motion": "Mg 58%, O 22%, F 17%"}, {"frequency_cm-1": 253, "symmetry": "Ag", "allowed_in": "Raman", "gruneisen_parameter": 1.59, "slope_cm-1_per_GPa": 3.2, "kinetic_energy_and_motion": "O 55%, Mg 22%, F 17%"}, {"frequency_cm-1": 260, "symmetry": "Bg", "allowed_in": "Raman", "gruneisen_parameter": 1.48, "slope_cm-1_per_GPa": 3.1, "kinetic_energy_and_motion": "Mg 62%, F 20%"}, {"frequency_cm-1": 264, "symmetry": "Au", "allowed_in": "infrared", "gruneisen_parameter": 1.54, "slope_cm-1_per_GPa": 3.3, "kinetic_energy_and_motion": "Mg 78%, O 18%"}, {"frequency_cm-1": 266, "symmetry": "Ag", "allowed_in": "Raman", "gruneisen_parameter": 0.85, "slope_cm-1_per_GPa": 1.8, "kinetic_energy_and_motion": "O 38%, Si 23%, F 20%"}, {"frequency_cm-1": 270, "symmetry": "Bu", "allowed_in": "infrared", "gruneisen_parameter": 0.76, "slope_cm-1_per_GPa": 1.7, "kinetic_energy_and_motion": "Mg 59%, O 15%"}, {"frequency_cm-1": 277, "symmetry": "Au", "allowed_in": "infrared", "gruneisen_parameter": 1.16, "slope_cm-1_per_GPa": 2.6, "kinetic_energy_and_motion": "O 38%, Si 24%, Mg 23%"}, {"frequency_cm-1": 281, "symmetry": "Ag", "allowed_in": "Raman", "gruneisen_parameter": 1.5, "slope_cm-1_per_GPa": 3.4, "kinetic_energy_and_motion": "Mg 58%, O 21%"}, {"frequency_cm-1": 286, "symmetry": "Bu", "allowed_in": "infrared", "gruneisen_parameter": 2.07, "slope_cm-1_per_GPa": 4.8, "kinetic_energy_and_motion": "Mg 61%, O 28%; stretches Mg–O"}, {"frequency_cm-1": 288, "symmetry": "Bg", "allowed_in": "Raman", "gruneisen_parameter": 1.51, "slope_cm-1_per_GPa": 3.5, "kinetic_energy_and_motion": "Mg 35%, O 33%, F 24%"}, {"frequency_cm-1": 299, "symmetry": "Bu", "allowed_in": "infrared", "gruneisen_parameter": 2.12, "slope_cm-1_per_GPa": 5.1, "kinetic_energy_and_motion": "Mg 72%, O 18%; stretches Mg–O"}, {"frequency_cm-1": 301, "symmetry": "Au", "allowed_in": "infrared", "gruneisen_parameter": 1.75, "slope_cm-1_per_GPa": 4.2, "kinetic_energy_and_motion": "Mg 56%, O 35%; stretches Mg–O"}, {"frequency_cm-1": 303, "symmetry": "Ag", "allowed_in": "Raman", "gruneisen_parameter": 1.43, "slope_cm-1_per_GPa": 3.5, "kinetic_energy_and_motion": "O 62%, Mg 30%"}, {"frequency_cm-1": 306, "symmetry": "Au", "allowed_in": "infrared", "gruneisen_parameter": 1.68, "slope_cm-1_per_GPa": 4.1, "kinetic_energy_and_motion": "Mg 61%, O 29%"}, {"frequency_cm-1": 309, "symmetry": "Bu", "allowed_in": "infrared", "gruneisen_parameter": 1.37, "slope_cm-1_per_GPa": 3.4, "kinetic_energy_and_motion": "O 50%, Mg 41%; stretches Mg–O"}, {"frequency_cm-1": 321, "symmetry": "Bg", "allowed_in": "Raman", "gruneisen_parameter": 1.73, "slope_cm-1_per_GPa": 4.5, "kinetic_energy_and_motion": "Mg 38%, O 32%, F 24%"}, {"frequency_cm-1": 324, "symmetry": "Au", "allowed_in": "infrared", "gruneisen_parameter": 1.75, "slope_cm-1_per_GPa": 4.5, "kinetic_energy_and_motion": "Mg 52%, O 29%; stretches Mg–O"}, {"frequency_cm-1": 326, "symmetry": "Ag", "allowed_in": "Raman", "gruneisen_parameter": 1.38, "slope_cm-1_per_GPa": 3.6, "kinetic_energy_and_motion": "O 44%, Mg 38%"}, {"frequency_cm-1": 332, "symmetry": "Ag", "allowed_in": "Raman", "gruneisen_parameter": 1.98, "slope_cm-1_per_GPa": 5.3, "kinetic_energy_and_motion": "O 53%, Mg 41%; stretches Mg–O"}, {"frequency_cm-1": 335, "symmetry": "Au", "allowed_in": "infrared", "gruneisen_parameter": 2.04, "slope_cm-1_per_GPa": 5.5, "kinetic_energy_and_motion": "Mg 60%, O 31%; stretches Mg–O"}, {"frequency_cm-1": 336, "symmetry": "Bu", "allowed_in": "infrared", "gruneisen_parameter": 1.64, "slope_cm-1_per_GPa": 4.4, "kinetic_energy_and_motion": "Mg 48%, O 30%, F 21%"}, {"frequency_cm-1": 340, "symmetry": "Bg", "allowed_in": "Raman", "gruneisen_parameter": 1.28, "slope_cm-1_per_GPa": 3.5, "kinetic_energy_and_motion": "Mg 38%, O 38%, F 18%"}, {"frequency_cm-1": 347, "symmetry": "Ag", "allowed_in": "Raman", "gruneisen_parameter": 1.65, "slope_cm-1_per_GPa": 4.6, "kinetic_energy_and_motion": "Mg 51%, F 27%, O 15%"}, {"frequency_cm-1": 351, "symmetry": "Bg", "allowed_in": "Raman", "gruneisen_parameter": 1.72, "slope_cm-1_per_GPa": 4.8, "kinetic_energy_and_motion": "O 54%, Mg 37%; stretches Mg–O"}, {"frequency_cm-1": 356, "symmetry": "Bu", "allowed_in": "infrared", "gruneisen_parameter": 2.53, "slope_cm-1_per_GPa": 7.2, "kinetic_energy_and_motion": "Mg 54%, F 24%, O 22%; stretches Mg–O and Mg–F"}, {"frequency_cm-1": 366, "symmetry": "Au", "allowed_in": "infrared", "gruneisen_parameter": 2.25, "slope_cm-1_per_GPa": 6.6, "kinetic_energy_and_motion": "Mg 44%, F 34%, O 19%; stretches Mg–F"}, {"frequency_cm-1": 369, "symmetry": "Bg", "allowed_in": "Raman", "gruneisen_parameter": 1.18, "slope_cm-1_per_GPa": 3.5, "kinetic_energy_and_motion": "O 60%, Mg 30%"}, {"frequency_cm-1": 371, "symmetry": "Bu", "allowed_in": "infrared", "gruneisen_parameter": 1.64, "slope_cm-1_per_GPa": 4.9, "kinetic_energy_and_motion": "Mg 50%, O 26%, F 22%; stretches Mg–O"}, {"frequency_cm-1": 380, "symmetry": "Bg", "allowed_in": "Raman", "gruneisen_parameter": 1.07, "slope_cm-1_per_GPa": 3.3, "kinetic_energy_and_motion": "Mg 56%, O 30%"}, {"frequency_cm-1": 381, "symmetry": "Ag", "allowed_in": "Raman", "gruneisen_parameter": 1.88, "slope_cm-1_per_GPa": 5.8, "kinetic_energy_and_motion": "O 48%, Mg 33%, F 18%; stretches Mg–O"}, {"frequency_cm-1": 385, "symmetry": "Au", "allowed_in": "infrared", "gruneisen_parameter": 1.53, "slope_cm-1_per_GPa": 4.7, "kinetic_energy_and_motion": "O 67%, Mg 27%; stretches Mg–O"}, {"frequency_cm-1": 387, "symmetry": "Bu", "allowed_in": "infrared", "gruneisen_parameter": 1.55, "slope_cm-1_per_GPa": 4.8, "kinetic_energy_and_motion": "O 48%, Mg 42%; stretches Mg–O"}, {"frequency_cm-1": 390, "symmetry": "Bg", "allowed_in": "Raman", "gruneisen_parameter": 1.87, "slope_cm-1_per_GPa": 5.9, "kinetic_energy_and_motion": "O 72%; turns SiO₄ groups"}, {"frequency_cm-1": 391, "symmetry": "Au", "allowed_in": "infrared", "gruneisen_parameter": 1.83, "slope_cm-1_per_GPa": 5.8, "kinetic_energy_and_motion": "Mg 47%, O 32%, F 19%; stretches Mg–O and Mg–F"}, {"frequency_cm-1": 392, "symmetry": "Ag", "allowed_in": "Raman", "gruneisen_parameter": 1.01, "slope_cm-1_per_GPa": 3.2, "kinetic_energy_and_motion": "O 65%, Mg 31%"}, {"frequency_cm-1": 401, "symmetry": "Bu", "allowed_in": "infrared", "gruneisen_parameter": 1.5, "slope_cm-1_per_GPa": 4.8, "kinetic_energy_and_motion": "Mg 51%, O 30%, F 18%; stretches Mg–O and Mg–F"}, {"frequency_cm-1": 402, "symmetry": "Au", "allowed_in": "infrared", "gruneisen_parameter": 1.19, "slope_cm-1_per_GPa": 3.9, "kinetic_energy_and_motion": "Mg 40%, O 36%, F 18%"}, {"frequency_cm-1": 407, "symmetry": "Bu", "allowed_in": "infrared", "gruneisen_parameter": 1.69, "slope_cm-1_per_GPa": 5.5, "kinetic_energy_and_motion": "O 75%, Mg 19%; turns SiO₄ groups"}, {"frequency_cm-1": 416, "symmetry": "Au", "allowed_in": "infrared", "gruneisen_parameter": 1.38, "slope_cm-1_per_GPa": 4.6, "kinetic_energy_and_motion": "O 45%, Mg 41%; stretches Mg–O"}, {"frequency_cm-1": 420, "symmetry": "Ag", "allowed_in": "Raman", "gruneisen_parameter": 1.28, "slope_cm-1_per_GPa": 4.3, "kinetic_energy_and_motion": "Mg 56%, O 25%, F 15%"}, {"frequency_cm-1": 421, "symmetry": "Bg", "allowed_in": "Raman", "gruneisen_parameter": 1.83, "slope_cm-1_per_GPa": 6.2, "kinetic_energy_and_motion": "F 58%, Mg 25%, O 15%; stretches Mg–F"}, {"frequency_cm-1": 424, "symmetry": "Bu", "allowed_in": "infrared", "gruneisen_parameter": 1.59, "slope_cm-1_per_GPa": 5.4, "kinetic_energy_and_motion": "Mg 44%, O 31%, F 23%; stretches Mg–F and Mg–O"}, {"frequency_cm-1": 428, "symmetry": "Ag", "allowed_in": "Raman", "gruneisen_parameter": 1.95, "slope_cm-1_per_GPa": 6.7, "kinetic_energy_and_motion": "F 46%, O 37%, Mg 17%; stretches Mg–F"}, {"frequency_cm-1": 439, "symmetry": "Ag", "allowed_in": "Raman", "gruneisen_parameter": 1.47, "slope_cm-1_per_GPa": 5.2, "kinetic_energy_and_motion": "O 59%, Mg 34%; stretches Mg–O"}, {"frequency_cm-1": 449, "symmetry": "Bg", "allowed_in": "Raman", "gruneisen_parameter": 1.2, "slope_cm-1_per_GPa": 4.3, "kinetic_energy_and_motion": "O 62%, Mg 26%; stretches Mg–O"}, {"frequency_cm-1": 455, "symmetry": "Bu", "allowed_in": "infrared", "gruneisen_parameter": 1.51, "slope_cm-1_per_GPa": 5.5, "kinetic_energy_and_motion": "Mg 65%, O 32%; stretches Mg–O"}, {"frequency_cm-1": 458, "symmetry": "Bg", "allowed_in": "Raman", "gruneisen_parameter": 1.52, "slope_cm-1_per_GPa": 5.6, "kinetic_energy_and_motion": "Mg 55%, O 22%, F 19%; stretches Mg–F and Mg–O"}, {"frequency_cm-1": 460, "symmetry": "Au", "allowed_in": "infrared", "gruneisen_parameter": 1.15, "slope_cm-1_per_GPa": 4.2, "kinetic_energy_and_motion": "O 90%; bends SiO₄ groups"}, {"frequency_cm-1": 473, "symmetry": "Bu", "allowed_in": "infrared", "gruneisen_parameter": 0.99, "slope_cm-1_per_GPa": 3.8, "kinetic_energy_and_motion": "O 76%; bends SiO₄ groups"}, {"frequency_cm-1": 475, "symmetry": "Au", "allowed_in": "infrared", "gruneisen_parameter": 1.26, "slope_cm-1_per_GPa": 4.8, "kinetic_energy_and_motion": "O 69%, Mg 26%; bends SiO₄ groups"}, {"frequency_cm-1": 477, "symmetry": "Ag", "allowed_in": "Raman", "gruneisen_parameter": 1.47, "slope_cm-1_per_GPa": 5.6, "kinetic_energy_and_motion": "O 71%, F 16%; stretches Mg–O"}, {"frequency_cm-1": 480, "symmetry": "Bu", "allowed_in": "infrared", "gruneisen_parameter": 1.13, "slope_cm-1_per_GPa": 4.3, "kinetic_energy_and_motion": "O 93%; bends SiO₄ groups"}, {"frequency_cm-1": 484, "symmetry": "Bg", "allowed_in": "Raman", "gruneisen_parameter": 1.44, "slope_cm-1_per_GPa": 5.6, "kinetic_energy_and_motion": "O 86%; bends SiO₄ groups"}, {"frequency_cm-1": 498, "symmetry": "Au", "allowed_in": "infrared", "gruneisen_parameter": 1.34, "slope_cm-1_per_GPa": 5.4, "kinetic_energy_and_motion": "Mg 58%, O 30%; stretches Mg–O"}, {"frequency_cm-1": 538, "symmetry": "Bu", "allowed_in": "infrared", "gruneisen_parameter": 0.81, "slope_cm-1_per_GPa": 3.5, "kinetic_energy_and_motion": "O 66%, Mg 16%, Si 16%; bends SiO₄ groups"}, {"frequency_cm-1": 544, "symmetry": "Au", "allowed_in": "infrared", "gruneisen_parameter": 0.73, "slope_cm-1_per_GPa": 3.2, "kinetic_energy_and_motion": "O 74%; bends SiO₄ groups"}, {"frequency_cm-1": 548, "symmetry": "Bu", "allowed_in": "infrared", "gruneisen_parameter": 0.59, "slope_cm-1_per_GPa": 2.6, "kinetic_energy_and_motion": "O 66%, Si 21%; bends SiO₄ groups"}, {"frequency_cm-1": 550, "symmetry": "Ag", "allowed_in": "Raman", "gruneisen_parameter": 0.57, "slope_cm-1_per_GPa": 2.5, "kinetic_energy_and_motion": "O 74%, Si 17%; bends SiO₄ groups"}, {"frequency_cm-1": 564, "symmetry": "Au", "allowed_in": "infrared", "gruneisen_parameter": 0.82, "slope_cm-1_per_GPa": 3.7, "kinetic_energy_and_motion": "O 67%, Mg 18%; bends SiO₄ groups"}, {"frequency_cm-1": 567, "symmetry": "Bg", "allowed_in": "Raman", "gruneisen_parameter": 0.65, "slope_cm-1_per_GPa": 3.0, "kinetic_energy_and_motion": "O 72%; bends SiO₄ groups"}, {"frequency_cm-1": 578, "symmetry": "Bg", "allowed_in": "Raman", "gruneisen_parameter": 0.61, "slope_cm-1_per_GPa": 2.8, "kinetic_energy_and_motion": "O 84%; bends SiO₄ groups"}, {"frequency_cm-1": 582, "symmetry": "Ag", "allowed_in": "Raman", "gruneisen_parameter": 0.71, "slope_cm-1_per_GPa": 3.3, "kinetic_energy_and_motion": "O 80%; bends SiO₄ groups"}, {"frequency_cm-1": 610, "symmetry": "Ag", "allowed_in": "Raman", "gruneisen_parameter": 0.75, "slope_cm-1_per_GPa": 3.7, "kinetic_energy_and_motion": "O 73%, Si 25%; bends SiO₄ groups"}, {"frequency_cm-1": 610, "symmetry": "Au", "allowed_in": "infrared", "gruneisen_parameter": 0.67, "slope_cm-1_per_GPa": 3.3, "kinetic_energy_and_motion": "O 67%, Si 26%; bends SiO₄ groups"}, {"frequency_cm-1": 637, "symmetry": "Bg", "allowed_in": "Raman", "gruneisen_parameter": 0.74, "slope_cm-1_per_GPa": 3.8, "kinetic_energy_and_motion": "O 69%, Si 22%; bends SiO₄ groups"}, {"frequency_cm-1": 639, "symmetry": "Bu", "allowed_in": "infrared", "gruneisen_parameter": 0.73, "slope_cm-1_per_GPa": 3.7, "kinetic_energy_and_motion": "O 65%, Si 22%; bends SiO₄ groups"}, {"frequency_cm-1": 845, "symmetry": "Ag", "allowed_in": "Raman", "gruneisen_parameter": 0.52, "slope_cm-1_per_GPa": 3.5, "kinetic_energy_and_motion": "O 98%; stretches Si–O symmetrically"}, {"frequency_cm-1": 847, "symmetry": "Au", "allowed_in": "infrared", "gruneisen_parameter": 0.54, "slope_cm-1_per_GPa": 3.7, "kinetic_energy_and_motion": "O 98%; stretches Si–O symmetrically"}, {"frequency_cm-1": 849, "symmetry": "Bu", "allowed_in": "infrared", "gruneisen_parameter": 0.53, "slope_cm-1_per_GPa": 3.6, "kinetic_energy_and_motion": "O 95%; stretches Si–O symmetrically"}, {"frequency_cm-1": 857, "symmetry": "Bg", "allowed_in": "Raman", "gruneisen_parameter": 0.55, "slope_cm-1_per_GPa": 3.8, "kinetic_energy_and_motion": "O 97%; stretches Si–O symmetrically"}, {"frequency_cm-1": 874, "symmetry": "Bg", "allowed_in": "Raman", "gruneisen_parameter": 0.5, "slope_cm-1_per_GPa": 3.5, "kinetic_energy_and_motion": "O 60%, Si 40%; stretches Si–O antisymmetrically"}, {"frequency_cm-1": 875, "symmetry": "Ag", "allowed_in": "Raman", "gruneisen_parameter": 0.46, "slope_cm-1_per_GPa": 3.2, "kinetic_energy_and_motion": "O 59%, Si 40%; stretches Si–O antisymmetrically"}, {"frequency_cm-1": 880, "symmetry": "Bu", "allowed_in": "infrared", "gruneisen_parameter": 0.49, "slope_cm-1_per_GPa": 3.5, "kinetic_energy_and_motion": "O 62%, Si 37%; stretches Si–O antisymmetrically"}, {"frequency_cm-1": 900, "symmetry": "Bu", "allowed_in": "infrared", "gruneisen_parameter": 0.48, "slope_cm-1_per_GPa": 3.5, "kinetic_energy_and_motion": "O 60%, Si 38%; stretches Si–O antisymmetrically"}, {"frequency_cm-1": 926, "symmetry": "Au", "allowed_in": "infrared", "gruneisen_parameter": 0.46, "slope_cm-1_per_GPa": 3.4, "kinetic_energy_and_motion": "O 57%, Si 41%; stretches Si–O antisymmetrically"}, {"frequency_cm-1": 934, "symmetry": "Bg", "allowed_in": "Raman", "gruneisen_parameter": 0.47, "slope_cm-1_per_GPa": 3.5, "kinetic_energy_and_motion": "O 57%, Si 41%; stretches Si–O antisymmetrically"}, {"frequency_cm-1": 942, "symmetry": "Ag", "allowed_in": "Raman", "gruneisen_parameter": 0.46, "slope_cm-1_per_GPa": 3.5, "kinetic_energy_and_motion": "O 55%, Si 43%; stretches Si–O antisymmetrically"}, {"frequency_cm-1": 959, "symmetry": "Au", "allowed_in": "infrared", "gruneisen_parameter": 0.45, "slope_cm-1_per_GPa": 3.5, "kinetic_energy_and_motion": "O 56%, Si 41%; stretches Si–O antisymmetrically"}, {"frequency_cm-1": 974, "symmetry": "Ag", "allowed_in": "Raman", "gruneisen_parameter": 0.71, "slope_cm-1_per_GPa": 5.6, "kinetic_energy_and_motion": "O 56%, Si 43%; stretches Si–O antisymmetrically"}, {"frequency_cm-1": 976, "symmetry": "Au", "allowed_in": "infrared", "gruneisen_parameter": 0.7, "slope_cm-1_per_GPa": 5.5, "kinetic_energy_and_motion": "O 55%, Si 44%; stretches Si–O antisymmetrically"}, {"frequency_cm-1": 984, "symmetry": "Bg", "allowed_in": "Raman", "gruneisen_parameter": 0.69, "slope_cm-1_per_GPa": 5.4, "kinetic_energy_and_motion": "O 57%, Si 43%; stretches Si–O antisymmetrically"}, {"frequency_cm-1": 989, "symmetry": "Bu", "allowed_in": "infrared", "gruneisen_parameter": 0.68, "slope_cm-1_per_GPa": 5.4, "kinetic_energy_and_motion": "O 54%, Si 45%; stretches Si–O antisymmetrically"}], "bulk_modulus_GPa": 124, "percent_change_of_axes_for_1_percent_of_volume": {"a": 0.37, "b": 0.25, "c": 0.39}}, "ground_state": {"method": "r²SCAN", "program": "dft", "energy_above_hull_meV_per_atom": 0, "magnetic_order": "none"}, "notes_on_the_results": {"notes": ["A separate calculation of its harmonic spectrum, by frozen waves, found no imaginary mode at its own wavevectors."]}, "run_times": {"this_property": ["r²SCAN relaxation in a fixed cell, 7 runs (34 atoms, 120 k-points): from 11 s (1 step) to 37 s (5 steps) on 16 vCPUs (AMD EPYC), summing to 2.7 min.", "r²SCAN DFPT Γ-point phonons with their ground state, 3 runs (34 atoms, 32 k-points): 71 to 81 s each on 16 vCPUs (AMD EPYC), summing to 3.8 min.", "Together these used 1.7 vCPU-hours."]}}